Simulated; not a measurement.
{"formula": "Ni2CoTi3(PO4)6", "space_group": "P1", "property": "band gap and magnetic moments under pressure", "method": {"name": "r²SCAN+U (U = 2.4 eV on Ni, 2.3 eV on Co and 1.4 eV on Ti), from cells of slightly less and more volume with the shape and atoms relaxed, at 0 K", "program": "dft", "known_error": "In our tests of r²SCAN on nine mostly stiff crystals without moments, the gap's dE/d ln V was on average 1.0 eV from the measured one and its dE/dP 7 meV per GPa, though a soft crystal's error per GPa can be many times that, and those tests say nothing of a magnet's slopes."}, "notes": ["The remaining notes are on the crystal's structure and ground state.", "In our tests on oxides, the gap in r²SCAN with a U missed measured ones by 0.5 eV on average, and was about as often too wide as too narrow.", "r²SCAN+U can choose the wrong magnetic order, or give one to a crystal that really has none.", "With a U, an order of the d orbitals can distort a crystal far more than it really does."], "caution": "Some of these results are doubtful; see the notes after them.", "values": {"gap_slope_with_pressure_meV_per_GPa": null, "gap_slope_with_log_volume_eV": null, "least_direct_gap_slope_with_log_volume_eV": null, "log_moment_slope_with_log_volume": 0.0, "hydrostatic_bulk_modulus_GPa": 139}, "structure": {"cell": {"a": 8.396, "b": 8.404, "c": 8.407, "alpha": 61.21, "beta": 61.19, "gamma": 61.26}, "sites": [["Ni", "1a", 0, 0, 0], ["Ni", "1a", 0.5001, 0.4987, 0.4994], ["Co", "1a", 0.1414, 0.1375, 0.1374], ["Ti", "1a", 0.3531, 0.3523, 0.3525], ["Ti", "1a", 0.6435, 0.6422, 0.6434], ["Ti", "1a", 0.856, 0.8556, 0.855], ["P", "1a", 0.0459, 0.7449, 0.4539], ["P", "1a", 0.2445, 0.543, 0.9508], ["P", "1a", 0.4544, 0.0442, 0.7449], ["P", "1a", 0.5432, 0.9492, 0.2452], ["P", "1a", 0.7465, 0.4535, 0.0446], ["P", "1a", 0.9503, 0.2447, 0.5424], ["O", "1a", 0, 0.8132, 0.6162], ["O", "1a", 0.045, 0.8991, 0.261], ["O", "1a", 0.0863, 0.7431, 0.9424], ["O", "1a", 0.1155, 0.3126, 0.494], ["O", "1a", 0.1806, 0.3915, 0.9809], ["O", "1a", 0.2445, 0.5858, 0.4412], ["O", "1a", 0.2614, 0.0429, 0.8992], ["O", "1a", 0.3126, 0.4944, 0.1157], ["O", "1a", 0.3918, 0.977, 0.1822], ["O", "1a", 0.4066, 0.5701, 0.7524], ["O", "1a", 0.4417, 0.243, 0.586], ["O", "1a", 0.4934, 0.1151, 0.3124], ["O", "1a", 0.5188, 0.8895, 0.6592], ["O", "1a", 0.5713, 0.7511, 0.4069], ["O", "1a", 0.5877, 0.4399, 0.2435], ["O", "1a", 0.6168, 0.9987, 0.8129], ["O", "1a", 0.6601, 0.5177, 0.8902], ["O", "1a", 0.7429, 0.9424, 0.086], ["O", "1a", 0.7516, 0.4062, 0.5712], ["O", "1a", 0.8136, 0.6168, 0.9985], ["O", "1a", 0.8907, 0.6592, 0.5186], ["O", "1a", 0.9016, 0.2614, 0.0422], ["O", "1a", 0.9425, 0.086, 0.7424], ["O", "1a", 0.9798, 0.1825, 0.3903]], "relaxed_in": "r²SCAN+U (U = 2.4 eV on Ni, 2.3 eV on Co and 1.4 eV on Ti)", "starting_structure": "a calculated one from the Materials Project"}, "ground_state": {"method": "r²SCAN+U", "program": "dft", "energy_above_hull_meV_per_atom": 28, "band_gap_eV": 1.66, "magnetic_order": "ferrimagnetic", "kind_of_order_is_decided_in_this_method": false}, "notes_on_the_results": {"notes": ["With 2% less and more volume (steps of 0.02 in ln V), and the shape and atoms relaxed, in the same magnetic order, the pressure changes by +2.89 and −2.68 GPa, which is a bulk modulus of 139 GPa. Each 1% of volume changes a by 0.38%, b by 0.38% and c by 0.39%, and the angles too.", "The r²SCAN+U gap changes by −3 meV when squeezed and by +17 meV when stretched. Those make no single slope. The squeezed side alone gives a dE/d ln V of 0.14 eV and the stretched side 0.86, and neither counts as a result.", "The least direct gap changes by −3 meV when squeezed and by +17 meV when stretched. Those make no single slope. The squeezed side alone gives a dE/d ln V of 0.13 eV and the stretched side 0.86, and neither counts as a result.", "The integral of the spin density's size, which is 0.20 μB per atom, changes by 0.00% when squeezed and by −0.01% when stretched, so d ln m/d ln V is 0.00. The net moment doesn't change.", "The remaining notes are on the crystal's structure and ground state.", "The crystal's structure is within 0.1 Å of space group R3.", "The crystal's relaxation began in space group R3 with 36 atoms in the primitive cell, and didn't keep that symmetry.", "The magnetic order is undecided, since the lowest states are too close to rank with confidence."]}, "run_times": {"this_property": ["r²SCAN+U relaxation in a fixed cell, 9 runs (36 atoms, 5×5×5 k-mesh, spin-polarised): from 3.4 min (4 steps) to 21 min (6 steps) on 16 vCPUs, summing to 90 min.", "r²SCAN+U single point with band energies, 3 runs (36 atoms, 5×5×5 k-mesh, bands at 50 k-points, spin-polarised): 86 s to 4.6 min each on 16 vCPUs, summing to 8.3 min.", "Together these used 26 vCPU-hours."]}}